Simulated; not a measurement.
{"formula": "YCr2MoO6", "space_group": "R3", "property": "relaxed structure and formation energy", "method": {"name": "r²SCAN+U (U = 1 eV on Cr and 2.7 eV on Mo)", "program": "our DFT code", "known_error": "On oxides and halides with a U in our tests, it missed measured formation enthalpies by 0.03 eV per atom and volumes by 1% on average. Its competing phases and elements may have used any of our builds. Put on one zero, their energies agreed within 0.13 meV per atom in nine of ten, but about one magnetic run in fifty ended in another state."}, "notes": ["A learned potential took the relaxation's first steps, and DFT finished it. No distortion of lower symmetry was looked for, except any that an order of spins or orbitals brings, so the crystal may be unstable against one.", "The hull is built from a list of measured and predicted phases of these elements, in the same method. Most of those were relaxed by a learned potential and then loosely by DFT, which in a few left the potential's cell as it was.", "The energies of the metals with a U, and of O₂, F₂ and Cl₂, each have a shift that is fitted to measured formation enthalpies.", "A label such as Cr1 counts that element's sites, in the structure's order.", "The formation energy is relative to hcp Y (ferromagnetic in r²SCAN, unlike the real metal; the moments lower that metal by about 40 meV per Y atom), Cr's fitted energy, Mo's fitted energy and O₂'s fitted energy.", "Our list of phases has no other structure of this formula, so none was compared.", "In r²SCAN+U, our DFT code puts Mo₂O₃, of which our lists have no measured sample, 0.2 eV per Mo below a mixture of Mo and MoO₂, with the metal at its fitted energy. VASP, whose U acts on other orbitals, puts it 0.1 eV above. So the energy of a reaction in which trivalent Mo changes its valence is unsure by a few tenths of an eV per Mo, which can bear on the energy above the hull. The U also works against Mo–Mo bonds, and removes the pairs of MoO₂'s measured structure.", "The gap in r²SCAN+U may be too narrow, but a U on Mo or W can also open a gap in a crystal that is really a metal.", "r²SCAN+U can choose the wrong magnetic order, or give one to a crystal that really has none."], "values": {"formation_energy_eV_per_atom": -2.61, "energy_above_hull_meV_per_atom": 78, "band_gap_eV": 2.28, "gap_is_direct": false, "least_direct_gap_eV": 2.74, "density_g_per_cm3": 5.72, "volume_Å3_per_atom": 11.18, "magnetic_order": "ferrimagnetic", "kind_of_order_is_decided_in_this_method": true, "net_moment_μB_per_formula_unit": 3.0, "dimensions_of_bonding": 3, "is_polar": true, "nearest_neighbours_Å": {"Cr–O": 1.96, "Mo–O": 2.12, "Y–O": 2.19}, "neighbours": {"Y": "6 O (3 at 2.19 and 3 at 2.37 Å) [YO₆ octahedron, angles 72 to 113°]", "Cr1": "6 O (3 at 1.98 and 3 at 2.03 Å) [CrO₆ octahedron, angles 86 to 96°]", "Cr2": "6 O (3 at 1.96 and 3 at 2.07 Å) [CrO₆ octahedron, angles 81 to 98°]", "Mo": "6 O (3 at 2.12 and 3 at 2.17 Å) [MoO₆ octahedron, angles 79 to 107°]", "O1": "2 Cr at 1.96 and 2.03 Å, 1 Mo at 2.17 Å and 1 Y at 2.37 Å", "O2": "2 Cr at 1.98 and 2.07 Å, 1 Mo at 2.12 Å and 1 Y at 2.19 Å"}, "shortest_distances_of_other_pairs_Å": {"Cr–Mo": 2.81, "Y–Cr": 2.98, "Y–Mo": 3.67, "Cr–Cr": 3.77}, "lowest_mixture_of_other_formulas": [{"formula": "YCrO3", "space_group": "Pnma", "share_of_atoms": 0.5, "formation_energy_eV_per_atom": -3.226, "structure_is_from": "the Materials Project"}, {"formula": "Cr2O3", "space_group": "R-3c", "share_of_atoms": 0.25, "formation_energy_eV_per_atom": -2.375, "structure_is_from": "the Materials Project"}, {"formula": "Mo2O3", "space_group": "R-3c", "share_of_atoms": 0.25, "formation_energy_eV_per_atom": -1.926, "structure_is_by_analogy": true}], "energy_above_that_mixture_meV_per_atom": 78}, "structure": {"cell": {"a": 5.306, "c": 13.758}, "sites": [["Y", "3a", 0, 0, 0], ["Cr", "3a", 0, 0, 0.2168], ["Cr", "3a", 0, 0, 0.7237], ["Mo", "3a", 0, 0, 0.5196], ["O", "9b", 0.0521, 0.3461, 0.7934], ["O", "9b", 0.0736, 0.7229, 0.291]], "relaxed_in": "r²SCAN+U (U = 1 eV on Cr and 2.7 eV on Mo)", "before_relaxation": {"source": "a calculated one from the Alexandria database", "space_group": "R3", "cell": {"a": 5.393, "c": 14.071}, "sites": [["Y", "3a", 0, 0, 0], ["Cr", "3a", 0, 0, 0.2158], ["Cr", "3a", 0, 0, 0.7227], ["Mo", "3a", 0, 0, 0.5167], ["O", "9b", 0.0507, 0.3499, 0.7906], ["O", "9b", 0.0706, 0.7179, 0.2884]]}}, "notes_on_the_results": {"notes": ["Through its 6 O, Y shares a face with 1 Cr, edges with 3 Cr, and corners with 3 Cr and 6 Mo. Through its 6 O, Cr1 shares a face with 1 Y, edges with 3 Mo, and corners with 3 Y and 6 Cr (Cr–O–Cr 141 to 147°). Through its 6 O, Cr2 shares a face with 1 Mo, edges with 3 Y, and corners with 6 Cr (Cr–O–Cr 141 to 147°) and 3 Mo. Through its 6 O, Mo shares a face with 1 Cr, edges with 3 Cr, and corners with 6 Y and 3 Cr.", "Occupations of the d shells' natural orbitals, out of 1 for each spin, with U = 1 eV on Cr and 2.7 eV on Mo: Cr1, majority 0.98 × 3, 0.31 × 2 and minority 0.23 × 2, 0.10, 0.09 × 2; Cr2, majority 0.98 × 3, 0.30 × 2 and minority 0.24 × 2, 0.11, 0.09 × 2; Mo, majority 0.98 × 2, 0.97, 0.29 × 2 and minority 0.25 × 2, 0.11, 0.10 × 2.", "The band gap runs from the top of the valence bands at a point near k = (0.1, 0.34, 1.2) in the minority spin to the bottom of the conduction bands at the zone-boundary point k = (0, 0.5, 1) in the other. At their nearest, the two edges' k-points lie 0.21 Å⁻¹ apart. The least direct gap within one spin lies at a point near k = (0, 0.43, 0.86). Here k is in the reciprocal axes of the conventional cell."]}, "run_times": {"relaxation_and_ground_state": ["The learned potential PET-OMat, first guess at the structure, which DFT may not use (10 atoms): 11 s on 4 vCPUs (AMD EPYC).", "Our DFT code, r²SCAN+U single point, 14 runs: from 9 s (10 atoms, 98 k-points, light settings) to 33 s (10 atoms, 7×7×7 k-mesh, spin-polarised) on 4 vCPUs (AMD EPYC), summing to 3.8 min.", "Our DFT code, r²SCAN+U single point, 8 runs (20 atoms, spin-polarised, light settings): from 13 s to 19 s (both of those: 54 k-points) on 16 vCPUs, summing to 2.1 min.", "Our DFT code, r²SCAN+U relaxation, 4 runs (spin-polarised): from 11 s (10 atoms, 98 k-points, 6 steps) to 30 s (20 atoms, 48 k-points, 7 steps) on 16 vCPUs (AMD EPYC), summing to 63 s.", "Our DFT code, r²SCAN+U single point with band energies, 2 runs (10 atoms, 7×7×7 k-mesh, spin-polarised): 11 s (bands at 23 k-points) and 15 s (bands at 94 k-points) on 16 vCPUs (AMD EPYC).", "Together these used 73 vCPU-minutes."]}}